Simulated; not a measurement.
{"material": "amorphous SiO₂/largely crystalline HfO₂ with an oxide layer of 75% V and 25% La", "family": "dipole layers between amorphous silica and largely crystalline hafnia", "design": {"dopant": "La", "codopant": "V", "share": 75}, "added_cations_1e14_per_cm2": {"La": 1.81, "V": 5.44}, "method": "Learned potentials made this structure. NEP89 quenched the two films, and PET-MAD relaxed them, and then, with every mass set to 25 u, melted the middle of the stack at 5000 K, held it at 3200 K for 4.5 ps, cooled it to 1400 K in 9 ps and then to 100 K, and relaxed it. r²SCAN at 500 eV (PAW, Γ point, dipole correction) then relaxed it for up to 12 steps, towards 0.12 eV/Å. Atoms tagged 0 stayed where the potentials put them, and those tagged 2 moved as one body. The undoped stacks' and crystalline oxides' values were calculated beforehand in the DFT code, with the same PAW files. A threshold shift is the vacuum step of a blank, which is the same stack with a layer of HfO₂, less this stack's.", "check_against_measurements": "This method missed its check: for six elements, differences between mean shifts were 0.32 V off, where 0.25 was allowed and predicting no change gives 0.44. That supports a large change's direction, and not its size. The other quantities are unchecked. No measured shift was compared for V.", "limits": "There is no silicon channel, gate metal or fixed charge, and the layer was put at the interface by hand. The potentials have no explicit long-range electrostatics. PET-MAD's energies favour large dipoles more than r²SCAN's do, so it probably exaggerates differences between layers. The slab's free faces can set its gap. The melt's height is fixed by an assumed volume for each oxide, which the added thickness mostly repeats.", "note": "This is one small glass. Its step scatters from glass to glass by 0.6 to 1.2 V, depending on the layer, so only the mean of many is a prediction. A state's shares are as the DFT code divides it among the atoms, and another division would give other shares.", "zero_of_the_shifts": "The blank only adds HfO₂ to HfO₂, which should shift nothing, yet its vacuum step lies 0.26 ± 0.05 V from that of the stack with no layer, for an unknown cause. So the zero of these shifts is unsure by about that much, and those from the blank were mostly more negative than the measured ones.", "threshold_shift_of_all_cells_V": {"mean": -0.343, "standard_error": 0.073, "cells": 127, "mean_from_the_stack_with_no_layer": -0.077}, "r2SCAN": {"vacuum_step_hafnia_less_silica_eV": -1.058, "slab_gap_eV": 2.264, "highest_filled_state_shares": {"Si": 0.0, "O": 0.96, "Hf": 0.02, "V": 0.02, "La": 0.0}, "lowest_empty_state_shares": {"Si": 0.01, "O": 0.22, "Hf": 0.0, "V": 0.76, "La": 0.0}, "threshold_shift_V": -1.025, "largest_force_left_eV_per_angstrom": 0.106, "dopants": {"La": {"effective_coordination_number": 4.18, "oxygen_bond_angstrom": 2.346, "share_of_its_oxygens_on_Si": 0.45, "share_of_its_oxygens_on_Hf": 0.09}, "V": {"effective_coordination_number": 3.78, "oxygen_bond_angstrom": 1.718, "share_of_its_oxygens_on_Si": 0.09, "share_of_its_oxygens_on_Hf": 0.43}}, "Si_O_Si_bridges": 46, "oxygens_on_one_Si": 4, "O_O_bonds": 0}, "structure_from_the_learned_potentials": {"cell_angstrom": [10.5, 10.5, 30.0], "elements": "Si Si Si O O Si O Si O O O O O Si O Si O Si O O O Si O O Si O O O O O Si Si Si O Si Si O Si O O O O Si O Si O O O O O Si Si O O O Si Si O O O Si O O Si O O O O O O O O Hf O O O Hf O O O O O O O O O O O Hf Hf O O O O Hf O Hf Hf Hf Hf Hf O O O O Hf O Hf O Hf Hf O O O O Hf O O Hf O Hf Hf Hf O O Hf Hf O Hf Hf O O O O Hf O O O O O O O O O V O O O O O O V V O O La V O O O O La O O O V V O O O", "tags": "10000010011110101010001000001111110011000001101000111111111011110110100012221221221222211111122111212121121212221121112221122111221221211122122111111111111111111111111111", "positions_angstrom": [[4.43, 6.36, 11.942], [4.351, 6.326, 8.916], [2.448, 8.462, 8.067], [2.838, 4.144, 6.227], [7.627, 9.33, 5.369], [5.653, 1.527, 7.816], [5.095, 0.85, 9.156], [7.677, 0.293, 6.063], [6.146, 0.677, 6.497], [8.592, 4.94, 12.203], [7.922, 7.4, 12.511], [3.875, 6.447, 10.431], [4.219, 7.792, 12.695], [7.079, 5.138, 6.169], [7.871, 9.844, 11.472], [1.261, 4.443, 6.477], [1.855, 4.15, 10.681], [0.442, 7.311, 6.417], [4.694, 9.376, 10.771], [1.574, 8.473, 6.683], [0.241, 3.421, 5.675], [9.214, 2.897, 5.992], [7.399, 2.869, 11.33], [8.537, 1.519, 5.333], [8.112, 7.9, 5.999], [5.745, 7.101, 8.757], [7.882, 7.853, 7.62], [10.353, 6.924, 7.868], [9.776, 3.77, 10.132], [10.325, 10.414, 11.798], [0.106, 7.54, 9.364], [9.244, 10.09, 10.644], [7.574, 6.106, 11.646], [0.3, 6.158, 10.18], [7.291, 6.694, 8.609], [4.309, 4.074, 6.905], [6.151, 9.385, 13.173], [7.681, 8.967, 12.832], [3.362, 9.729, 8.415], [4.557, 2.524, 7.218], [8.149, 4.062, 5.608], [8.451, 0.153, 7.481], [8.473, 1.536, 8.35], [9.566, 8.668, 9.906], [3.961, 10.399, 9.745], [7.405, 5.312, 7.761], [1.483, 8.382, 9.357], [3.285, 7.091, 7.981], [7.002, 2.208, 8.419], [9.685, 7.836, 5.565], [4.739, 9.304, 12.402], [8.89, 3.439, 11.466], [7.894, 6.414, 10.076], [3.523, 5.255, 12.634], [9.75, 2.432, 12.396], [10.475, 1.085, 12.932], [2.902, 1.226, 12.14], [9.081, 0.933, 9.741], [1.161, 4.41, 13.273], [4.376, 4.826, 8.34], [2.358, 4.18, 12.259], [5.984, 5.819, 11.868], [3.392, 2.786, 12.285], [0.618, 4.607, 9.709], [0.984, 4.418, 8.096], [2.845, 0.737, 10.591], [4.095, 0.293, 12.812], [9.368, 2.627, 7.59], [1.573, 1.23, 12.98], [7.318, 6.586, 5.435], [1.026, 5.926, 5.839], [5.529, 4.662, 5.98], [1.213, 9.836, 20.567], [3.778, 6.428, 22.845], [6.265, 1.181, 24.604], [3.778, 9.927, 22.847], [6.525, 2.938, 20.47], [6.308, 6.428, 22.647], [1.06, 6.424, 22.668], [7.683, 4.671, 20.732], [6.264, 4.679, 24.601], [3.466, 1.174, 24.665], [5.229, 1.094, 20.884], [8.705, 8.175, 24.667], [1.02, 4.674, 24.624], [6.265, 8.184, 24.597], [9.035, 2.921, 22.853], [0.075, 1.131, 20.976], [6.566, 9.9, 20.563], [3.794, 8.176, 19.324], [8.044, 6.439, 18.962], [10.363, 4.758, 20.937], [7.732, 8.166, 20.824], [6.307, 9.935, 22.643], [2.317, 6.425, 24.248], [10.39, 9.877, 19.059], [1.362, 6.362, 20.567], [9.131, 4.637, 19.208], [10.152, 1.172, 23.147], [9.187, 1.198, 19.166], [7.558, 9.926, 24.232], [2.401, 8.05, 20.834], [1.062, 9.926, 22.667], [7.966, 2.951, 18.981], [2.466, 4.646, 20.518], [2.317, 2.923, 24.247], [5.178, 4.982, 17.093], [10.15, 4.672, 23.15], [5.169, 8.267, 21.018], [7.558, 6.425, 24.234], [2.317, 9.925, 24.248], [9.034, 9.923, 22.851], [10.386, 8.161, 21.012], [2.938, 10.063, 19.639], [6.31, 2.924, 22.645], [1.207, 3.022, 20.574], [5.177, 4.7, 20.915], [7.869, 9.785, 18.881], [7.558, 2.922, 24.234], [3.465, 8.175, 24.664], [4.896, 4.677, 23.128], [4.058, 4.82, 18.95], [6.575, 6.407, 20.532], [1.062, 2.919, 22.665], [3.78, 2.926, 22.849], [9.143, 8.149, 19.371], [4.112, 1.132, 18.978], [6.406, 1.024, 17.29], [4.895, 8.179, 23.126], [4.897, 1.177, 23.127], [5.731, 4.035, 14.465], [1.021, 8.176, 24.625], [8.704, 4.672, 24.665], [7.424, 1.543, 14.58], [10.151, 8.175, 23.15], [2.616, 6.474, 18.825], [7.774, 1.128, 20.654], [10.19, 4.889, 17.25], [1.021, 1.176, 24.625], [8.707, 1.171, 24.666], [10.409, 2.88, 19.072], [9.035, 6.424, 22.855], [3.464, 4.676, 24.663], [3.097, 8.566, 17.436], [6.378, 4.685, 15.921], [1.476, 6.246, 16.024], [9.49, 3.285, 15.019], [2.748, 9.65, 14.932], [2.371, 4.299, 17.733], [7.538, 5.818, 15.535], [5.342, 9.704, 18.844], [3.56, 9.752, 16.304], [1.286, 5.61, 17.523], [8.71, 9.167, 14.021], [10.046, 0.741, 14.438], [10.103, 5.401, 14.726], [9.338, 9.941, 15.541], [5.146, 6.567, 19.122], [5.065, 2.98, 19.008], [3.5, 0.82, 17.095], [10.488, 8.997, 16.044], [5.962, 2.428, 12.974], [0.128, 6.571, 18.964], [9.177, 1.068, 16.887], [2.621, 1.985, 19.873], [8.416, 2.251, 15.754], [6.516, 9.929, 17.305], [7.392, 3.369, 16.578], [7.923, 9.305, 16.457], [5.33, 9.37, 16.148]]}, "structure_after_r2SCAN": {"cell_angstrom": [10.5, 10.5, 30.0], "elements": "Si Si Si O O Si O Si O O O O O Si O Si O Si O O O Si O O Si O O O O O Si Si Si O Si Si O Si O O O O Si O Si O O O O O Si Si O O O Si Si O O O Si O O Si O O O O O O O O Hf O O O Hf O O O O O O O O O O O Hf Hf O O O O Hf O Hf Hf Hf Hf Hf O O O O Hf O Hf O Hf Hf O O O O Hf O O Hf O Hf Hf Hf O O Hf Hf O Hf Hf O O O O Hf O O O O O O O O O V O O O O O O V V O O La V O O O O La O O O V V O O O", "tags": "10000010011110101010001000001111110011000001101000111111111011110110100012221221221222211111122111212121121212221121112221122111221221211122122111111111111111111111111111", "positions_angstrom": [[4.417, 6.323, 11.918], [4.351, 6.326, 8.916], [2.448, 8.462, 8.067], [2.838, 4.144, 6.227], [7.627, 9.33, 5.369], [5.653, 1.527, 7.816], [5.098, 0.846, 9.157], [7.677, 0.293, 6.063], [6.146, 0.677, 6.497], [8.567, 4.916, 12.169], [7.794, 7.366, 12.491], [3.844, 6.45, 10.418], [4.29, 7.755, 12.678], [7.079, 5.138, 6.169], [7.856, 9.81, 11.409], [1.261, 4.443, 6.477], [1.869, 4.136, 10.64], [0.442, 7.311, 6.417], [4.673, 9.368, 10.766], [1.574, 8.473, 6.683], [0.241, 3.421, 5.675], [9.214, 2.897, 5.992], [7.41, 2.846, 11.236], [8.537, 1.519, 5.333], [8.112, 7.9, 5.999], [5.745, 7.101, 8.757], [7.882, 7.853, 7.62], [10.353, 6.924, 7.868], [9.778, 3.775, 10.1], [10.324, 10.385, 11.763], [0.114, 7.53, 9.363], [9.242, 10.072, 10.613], [7.526, 6.065, 11.613], [0.312, 6.154, 10.184], [7.291, 6.694, 8.609], [4.309, 4.074, 6.905], [6.152, 9.44, 13.138], [7.659, 8.95, 12.781], [3.362, 9.729, 8.415], [4.557, 2.524, 7.218], [8.149, 4.062, 5.608], [8.451, 0.153, 7.481], [8.473, 1.536, 8.35], [9.564, 8.656, 9.874], [3.956, 10.398, 9.741], [7.405, 5.312, 7.761], [1.488, 8.375, 9.358], [3.285, 7.091, 7.981], [7.002, 2.208, 8.419], [9.685, 7.836, 5.565], [4.725, 9.292, 12.402], [8.885, 3.424, 11.417], [7.905, 6.404, 10.064], [3.462, 5.268, 12.621], [9.743, 2.404, 12.33], [10.468, 1.067, 12.879], [2.889, 1.227, 12.111], [9.093, 0.926, 9.725], [1.109, 4.343, 13.204], [4.376, 4.826, 8.34], [2.341, 4.162, 12.227], [5.944, 5.726, 11.778], [3.373, 2.784, 12.25], [0.623, 4.607, 9.7], [0.984, 4.418, 8.096], [2.829, 0.74, 10.562], [4.091, 0.304, 12.766], [9.368, 2.627, 7.59], [1.566, 1.207, 12.951], [7.318, 6.586, 5.435], [1.026, 5.926, 5.839], [5.529, 4.662, 5.98], [1.201, 9.677, 20.344], [3.778, 6.279, 22.621], [6.265, 1.032, 24.38], [3.778, 9.778, 22.622], [6.504, 2.79, 20.245], [6.308, 6.279, 22.423], [1.061, 6.275, 22.444], [7.671, 4.524, 20.513], [6.264, 4.53, 24.377], [3.466, 1.025, 24.44], [5.21, 0.956, 20.634], [8.705, 8.026, 24.443], [1.02, 4.525, 24.4], [6.265, 8.035, 24.373], [9.035, 2.772, 22.628], [0.103, 0.989, 20.745], [6.546, 9.756, 20.353], [3.783, 8.035, 19.117], [8.029, 6.294, 18.75], [10.36, 4.616, 20.708], [7.723, 8.019, 20.613], [6.307, 9.786, 22.419], [2.317, 6.276, 24.023], [10.37, 9.724, 18.844], [1.351, 6.223, 20.352], [9.107, 4.477, 18.999], [10.152, 1.023, 22.923], [9.183, 1.059, 18.983], [7.558, 9.777, 24.008], [2.393, 7.912, 20.615], [1.062, 9.777, 22.442], [7.953, 2.794, 18.772], [2.46, 4.512, 20.31], [2.317, 2.774, 24.023], [5.077, 4.903, 16.864], [10.15, 4.523, 22.926], [5.161, 8.127, 20.799], [7.558, 6.276, 24.01], [2.317, 9.776, 24.024], [9.034, 9.774, 22.626], [10.377, 8.007, 20.789], [2.938, 9.953, 19.445], [6.31, 2.775, 22.42], [1.211, 2.881, 20.338], [5.17, 4.537, 20.696], [7.843, 9.654, 18.694], [7.558, 2.773, 24.009], [3.465, 8.026, 24.44], [4.896, 4.528, 22.904], [4.028, 4.664, 18.734], [6.566, 6.26, 20.314], [1.062, 2.77, 22.441], [3.78, 2.777, 22.624], [9.122, 8.004, 19.154], [4.11, 0.992, 18.706], [6.386, 0.844, 17.074], [4.895, 8.03, 22.902], [4.898, 1.028, 22.903], [5.696, 4.002, 14.24], [1.021, 8.027, 24.4], [8.704, 4.523, 24.441], [7.394, 1.403, 14.433], [10.151, 8.026, 22.925], [2.595, 6.337, 18.612], [7.772, 0.982, 20.465], [10.162, 4.779, 17.05], [1.022, 1.028, 24.4], [8.708, 1.022, 24.442], [10.395, 2.748, 18.856], [9.035, 6.275, 22.631], [3.464, 4.527, 24.438], [3.064, 8.409, 17.226], [6.305, 4.606, 15.725], [1.434, 6.179, 15.844], [9.346, 3.232, 14.896], [2.887, 9.379, 14.65], [2.336, 4.179, 17.501], [7.485, 5.737, 15.407], [5.334, 9.541, 18.628], [3.608, 9.532, 16.075], [1.267, 5.502, 17.328], [8.761, 9.12, 13.906], [10.027, 0.736, 14.378], [10.032, 5.36, 14.609], [9.382, 9.882, 15.437], [5.116, 6.414, 18.929], [5.073, 2.841, 18.755], [3.528, 0.619, 16.812], [10.586, 8.979, 15.897], [5.962, 2.308, 12.85], [0.122, 6.458, 18.738], [9.128, 0.964, 16.751], [2.609, 1.93, 19.487], [8.326, 2.153, 15.627], [6.544, 9.752, 17.121], [7.243, 3.251, 16.413], [7.991, 9.142, 16.323], [5.375, 9.138, 15.972]]}, "run_times": ["melt and quench of 2 cells with the learned potential PET-MAD, 64 runs (170 atoms): 3,049 to 9,246 s each on 4 vCPUs (AMD EPYC).", "r²SCAN relaxation, 128 runs (170 atoms): 120 to 1,245 s each on 16 vCPUs (AMD EPYC, Intel Xeon).", "HSE06 single point, 4 runs (170 atoms): 857 to 1,393 s each on 16 vCPUs (AMD EPYC, Intel Xeon)."]}